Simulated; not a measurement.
{"formula": "TiCuZn6", "space_group": "P4/mmm", "property": "magnetic moments under pressure", "method": {"name": "r²SCAN, from cells of slightly less and more volume with the shape and atoms relaxed, at 0 K", "program": "dft", "known_error": "In our tests of r²SCAN on three strongly magnetic metals, the net moment's fall with pressure was within 12% of the measured one in two of them, but three times too small in YFe₂, and in 29 crystals whose d ln m/d ln V was 1 or more, another meta-GGA found no magnetic order in half, and typically differed by a factor of two in the rest."}, "caution": "The crystal's structure or ground state is in some doubt; see the notes after the results.", "values": {"log_moment_slope_with_log_volume": null, "hydrostatic_bulk_modulus_GPa": 112}, "structure": {"cell": {"a": 4.028, "c": 6.844}, "sites": [["Ti", "1a", 0, 0, 0], ["Cu", "1b", 0, 0, 0.5], ["Zn", "1c", 0.5, 0.5, 0], ["Zn", "1d", 0.5, 0.5, 0.5], ["Zn", "4i", 0, 0.5, 0.2627]], "relaxed_in": "r²SCAN", "starting_structure": "a calculated one from the Alexandria database"}, "ground_state": {"method": "r²SCAN", "program": "dft", "energy_above_hull_meV_per_atom": 33, "magnetic_order": "ferromagnetic"}, "notes_on_the_results": {"notes": ["With 2% less and more volume (steps of 0.02 in ln V), and the shape and atoms relaxed, in the same magnetic order, the pressure changes by +2.35 and −2.13 GPa, which is a bulk modulus of 112 GPa. Each 1% of volume changes a by 0.33% and c by 0.34%.", "The moments are too weak for a slope, at 0.044 μB per atom. From the squeezed cell to the stretched one, the integral of the spin density's size is 0.040, 0.044 and 0.049 μB per atom.", "The remaining notes are on the crystal's structure and ground state.", "DFT often gives a metal weak moments that the real one lacks, so this one's may not be real."]}, "run_times": {"this_property": ["r²SCAN relaxation in a fixed cell, 5 runs (8 atoms, 720 k-points, spin-polarised): from 13 s (2 steps) to 34 s (3 steps) on 16 vCPUs (Intel Xeon), summing to 1.9 min."]}}